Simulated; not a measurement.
{"formula": "C16H12CoN2O6", "space_group": "P2_1/c", "property": "band gap", "method": {"name": "HSE06, without phonons or spin–orbit coupling", "program": "dft", "known_error": "In our tests on 44 magnetic insulators of 3d metals, HSE06 missed the measured gap, mostly an edge of absorption, by 0.7 eV on average, and was usually too wide."}, "notes": ["Excitations within a partly filled d shell can absorb light far below this gap.", "Coordinates of k are in the reciprocal axes of the conventional cell.", "The remaining notes are on the crystal's structure and ground state.", "r²SCAN+rVV10 can choose the wrong magnetic order, or give one to a crystal that really has none."], "caution": "The crystal's structure or ground state is in some doubt; see the notes after the results.", "values": {"band_gap_eV": 3.75, "gap_type": "direct", "valence_top_at": "Γ", "conduction_bottom_at": "Γ", "least_direct_gap_eV": 3.75}, "structure": {"cell": {"a": 15.193, "b": 6.618, "c": 7.222, "beta": 95.13}, "sites": [["N", "4e", 0.4655, 0.2153, 0.7874], ["H", "4e", 0.0293, 0.1425, 0.3968], ["H", "4e", 0.0706, 0.1297, 0.6039], ["H", "4e", 0.2063, 0.0893, 0.9001], ["H", "4e", 0.2235, 0.0544, 0.3687], ["H", "4e", 0.36, 0.1031, 0.0562], ["H", "4e", 0.376, 0.043, 0.5314], ["Co", "2a", 0, 0, 0], ["C", "4e", 0.1175, 0.7437, 0.2723], ["C", "4e", 0.207, 0.7334, 0.3732], ["C", "4e", 0.2446, 0.5474, 0.4266], ["C", "4e", 0.2541, 0.588, 0.9111], ["C", "4e", 0.3293, 0.539, 0.5137], ["C", "4e", 0.3385, 0.5937, 0.0003], ["C", "4e", 0.3763, 0.7191, 0.5498], ["C", "4e", 0.4636, 0.7144, 0.6394], ["O", "4e", 0.0617, 0.2198, 0.4967], ["O", "4e", 0.0677, 0.5867, 0.2667], ["O", "4e", 0.0949, 0.5922, 0.6955]], "relaxed_in": "r²SCAN+rVV10", "starting_structure": "a measured one from the Crystallography Open Database"}, "ground_state": {"method": "r²SCAN+rVV10", "program": "dft", "energy_above_hull_meV_per_atom": 214, "band_gap_eV": 1.68, "magnetic_order": "ferromagnetic", "kind_of_order_is_decided_in_this_method": false}, "notes_on_the_results": {"notes": ["Both edges belong to the minority spin.", "The conduction bands are as low at the zone-boundary point k = (0.5, 0, 0), to within 0.01 eV.", "The remaining notes are on the crystal's structure and ground state.", "The magnetic order is undecided, since the lowest states are too close to rank with confidence."]}, "run_times": {"this_property": ["HSE06 single point with band energies (74 atoms, 12 k-points, bands at 6 k-points, spin-polarised): 92 s on 32 vCPUs (AMD EPYC)."]}}